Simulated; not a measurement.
{"formula": "SbP2", "space_group": "C2/m", "property": "Mössbauer parameters", "of": {"nucleus": "121Sb"}, "method": {"name": "r²SCAN+rVV10", "program": "dft", "known_error": "In our tests its isomer shifts missed 16 measured ones by 0.5 mm/s on average, and its quadrupole couplings missed 83 measured ones of various elements, three of them Sb's, by 10% in the median."}, "notes": ["The parameters are for atoms at rest. Velocities are for the γ ray of 37.13 keV. The coupling is eQVzz, for the ground level's tabulated quadrupole moment Q of −543 mb (Stone, IAEA, INDC(NDS)-0833, 2021).", "The isomer shift is against InSb, from the density at the nucleus by a straight line that is fitted to the measured shifts of 16 sites. In our tests that line put InSb itself at +0.47 mm/s, and not at zero. How well it ranks similar crystals hasn't been tested.", "Spin–orbit coupling is left out, which can move the gradients at and beside Sb. In our tests it moved some heavy elements' by next to nothing, and Bi's in Bi₂Se₃ by over half."], "values": {"sites": {"Sb": {"isomer_shift_mm_per_s": -3.11, "quadrupole_coupling_mm_per_s": 5.52, "Vzz_1e21_V_per_m2": -12.6, "asymmetry": 0.03, "Vzz_axis": "at 69° to its shortest bond (to P)"}}}, "structure": {"cell": {"a": 11.776, "b": 3.213, "c": 8.485, "beta": 112.56}, "sites": [["Sb", "4i", 0.073, 0, 0.1794], ["P", "4i", 0.1273, 0, 0.7612], ["P", "4i", 0.3982, 0, 0.4261]], "relaxed_in": "r²SCAN+rVV10", "starting_structure": "a calculated one from the Alexandria database"}, "ground_state": {"method": "r²SCAN+rVV10", "program": "dft", "energy_above_hull_meV_per_atom": 53, "magnetic_order": "none"}, "notes_on_the_results": {"notes": ["By Löwdin's projections, Sb's valence shell holds 1.81 s and 3.03 p electrons, of which the p orbital along the axis of Vzz holds 1.07 electrons, and the two across it 0.98 each on average. These counts move charge from anions to cations, so they compare only between sites with like neighbours, and to about 0.03 electron. In our tests an imbalance of under 0.2 electron followed the gradient poorly. In a few test crystals an s electron was worth about −19 mm/s of shift, and a p electron +1."]}, "run_times": {"this_property": ["r²SCAN+rVV10 single point with electric field gradients, 2 runs (6 atoms): 10 s (1,458 k-points) and 16 s (2,904 k-points) on 16 vCPUs (AMD EPYC).", "r²SCAN+rVV10 single point (6 atoms, 735 k-points): 9 s on 16 vCPUs (AMD EPYC).", "Together these used 9.3 vCPU-minutes."]}}